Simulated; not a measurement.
{"formula": "Rb2La2PaS6", "space_group": "C2/m", "property": "Bader charges", "method": {"name": "r²SCAN+rVV10, with Bader's analysis of the density", "program": "our DFT code", "known_error": "In our tests on over 100 crystals, our DFT code's and VASP's mean charges of an element differed by 0.01 e in the median, and by about 0.3 e at most, in perchlorates, where our DFT code's match a calculation with all the electrons."}, "notes": ["A Bader charge is not an oxidation state: in a salt it's usually smaller, and in an alloy it also counts how the atoms share the space.", "Our own script averages the atoms' charges, and gives any maximum of the density on a bond between two like atoms of a non-metal or metalloid to those atoms.", "The values leave out spin–orbit coupling.", "The remaining notes are on the crystal's structure and ground state.", "Few compounds of Pa have been made, so a missing competing phase is likelier than usual.", "A partly filled 5f shell has several states in r²SCAN, and a calculation can end in one that is up to 0.1 eV per atom above the lowest, with another gap and another ranking of the magnetic orders.", "r²SCAN puts the filled 5f levels of protactinium too high and the empty ones too low, so the real gap may be much wider than r²SCAN's.", "With spin–orbit coupling a gap in r²SCAN+rVV10 is usually too narrow, so it needn't be nearer the real one than the gap without.", "r²SCAN+rVV10 can choose the wrong magnetic order, or give one to a crystal that really has none."], "caution": "The crystal's structure or ground state is in some doubt; see the notes after the results.", "structure": {"cell": {"a": 7.33, "b": 12.583, "c": 8.069, "beta": 107.76}, "sites": [["Rb", "4g", 0, 0.17, 0], ["La", "4h", 0, 0.3345, 0.5], ["Pa", "2c", 0, 0, 0.5], ["S", "4i", 0.2489, 0, 0.3069], ["S", "8j", 0.2228, 0.1606, 0.6924]], "relaxed_in": "r²SCAN+rVV10", "starting_structure": "a calculated one from the Alexandria database"}, "values": {"mean_charges_e": {"Rb": 0.82, "La": 1.92, "Pa": 2.25, "S": -1.29}, "mean_basin_volumes_Å3": {"Rb": 29.3, "La": 21.6, "Pa": 20.5, "S": 35.6}}, "ground_state": {"method": "r²SCAN+rVV10", "program": "our DFT code", "energy_above_hull_meV_per_atom": 42, "magnetic_order": "ferromagnetic", "kind_of_order_is_decided_in_this_method": false}, "notes_on_the_results": {"notes": ["The basins leave out 5% of the cell, where the density is under 0.001 electrons per bohr³.", "The remaining notes are on the crystal's structure and ground state.", "The ground state's moments on protactinium are the spins alone, without the orbital moments that spin–orbit coupling brings. The real moments on protactinium, and their order, may be quite different, or they may vanish.", "The magnetic order is undecided, since the lowest states are too close to rank with confidence."]}, "run_times": {"this_property": ["Our DFT code, r²SCAN+rVV10 single point with Bader charges (11 atoms, 108 k-points, spin-polarised): 19 s on 16 vCPUs (AMD EPYC)."]}}